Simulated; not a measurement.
{"formula": "NiRh3In4", "space_group": "I4/mmm", "property": "Bader charges", "method": {"name": "r²SCAN, with Bader's analysis of the density", "program": "our DFT code", "known_error": "In our tests on over 100 crystals, our DFT code's and VASP's mean charges of an element differed by 0.01 e in the median, and by about 0.3 e at most, in perchlorates, where our DFT code's match a calculation with all the electrons."}, "notes": ["Sites are numbered by element in the order of the structure's list, and are given only where an element's atoms differ by 0.05 e or more.", "A Bader charge is not an oxidation state: in a salt it's usually smaller, and in an alloy it also counts how the atoms share the space.", "Our own script averages the atoms' charges, and gives any maximum of the density on a bond between two like atoms of a non-metal or metalloid to those atoms.", "Electrons between the atoms, as in an electride, count as an atom's unless the density has a maximum there."], "structure": {"cell": {"a": 4.574, "c": 12.386}, "sites": [["Ni", "2a", 0, 0, 0], ["Rh", "2b", 0, 0, 0.5], ["Rh", "4e", 0, 0, 0.2488], ["In", "8g", 0, 0.5, 0.1232]], "relaxed_in": "r²SCAN", "starting_structure": "a calculated one from the Alexandria database"}, "values": {"mean_charges_e": {"Ni": -0.26, "Rh": -0.73, "In": 0.61}, "charges_of_unlike_sites_e": {"Rh1": -0.79, "Rh2": -0.71}, "mean_basin_volumes_Å3": {"Ni": 13.9, "Rh": 18.1, "In": 15.3}}, "ground_state": {"method": "r²SCAN", "program": "our DFT code", "energy_above_hull_meV_per_atom": 50, "magnetic_order": "none"}, "run_times": {"this_property": ["Our DFT code, r²SCAN single point with Bader charges (8 atoms, 800 k-points): 23 s on 4 vCPUs (AMD EPYC)."]}}